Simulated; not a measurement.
{"material": "amorphous B₅₂Si₄₈ oxynitride with 41% N", "family": "silicate glasses and oxynitrides", "design": {"base": "Si", "second": "B", "second_percent": 52, "third": null, "third_percent": 0, "fourth": null, "fourth_percent": 0, "nitrogen": 41}, "nominal_atomic_percent": {"B": 21.28, "N": 24.22, "O": 34.86, "Si": 19.64}, "method": "One cell of this glass, which learned potentials quenched from the melt and DFT then relaxed. One cell's values scatter about the glass's. Springs kept the hot anions from pairing. So fast a quench leaves more disorder than a real glass has, and the composition may really crystallise or unmix. VASP then calculated the cells in r²SCAN+rVV10 at one k-point, without spin. A cell counts as relaxed if no force is over 0.15 eV/Å. A learned potential proposes how the ions follow a strain or a field, and directions in which it slides are pinned. That can leave one cell's modulus a fifth too high. The moduli are Voigt's averages, an upper bound. Neighbours are counted within 1.32 times the cation's usual distance to its three nearest anions, and their means are over the cations. The mean bond length averages each kind of bond's median. The formation energy is from the elements' crystals and molecules, whose runs had their own cutoff and k-meshes, with no correction. The electrons' responses are plain r²SCAN's. The spectrum is of independent electrons on a finer mesh, with the empty bands raised by HSE06's shift. Tauc's line is fitted where α is 30,000 to 200,000 per cm, and no gap is given where it ends well below the cells' lowest transitions. The index is at 633 nm, from ε∞ in a finite field, with that spectrum's dispersion.", "check_against_measurements": {"summary": "Against measurements on dense films and bulk glasses of oxides and oxynitrides, this method's mean error, and its root-mean-square error in a change, were: density 1% low and 5% (45 cases); Young's modulus 18% low and 21% (29 cases); index 1% high and 3% (34 cases); dielectric constant κ 3% low and 37% (76 cases); Tauc gap 13% low and 23% (31 cases, and 1 with no value). Over amorphous materials of all sorts, they were 1% high and 2% for 50 bond lengths, and 1% high and 13% for 53 coordination numbers. No formation energy or thermal conductivity was compared.", "properties": {"density": {"bar": "met", "least_change_taken_as_resolved": "12%"}, "Young's modulus": {"bar": "missed, with an error in a change of 21% (23% among films), against a bar of 11% and 64% for predicting no change", "least_change_taken_as_resolved": "26%"}, "refractive index": {"bar": "missed, with an error in a change of 4.1% among films, against a bar of 3.5% and 19% for predicting no change", "least_change_taken_as_resolved": "7%"}, "dielectric constant κ": {"bar": "missed, with an error in a change of 37% (45% among films), against a bar of 15% and 90% for predicting no change", "least_change_taken_as_resolved": "57%"}, "Tauc gap": {"bar": "missed, with an error in a change of 23%, against a bar of 9% and 39% for predicting no change", "least_change_taken_as_resolved": "26%"}, "mean bond length": {"bar": "missed, with an error in a change of 2.7% among films, against a bar of 2% and 22% for predicting no change", "least_change_taken_as_resolved": "4%"}, "mean coordination number": {"bar": "missed, with an error in a change of 13% (15% among films), against a bar of 10% and 69% for predicting no change", "least_change_taken_as_resolved": "17%"}}}, "caution": "Some of these results are doubtful; see the notes after them.", "atoms_in_the_cell": {"B": 22, "N": 24, "O": 35, "Si": 19}, "density_g_per_cm3": 2.237, "youngs_modulus_gpa": 111.146, "mean_coordination": 3.463, "mean_bond_length_angstrom": 1.554, "formation_energy_ev_per_atom": -1.969, "bulk_modulus_gpa": 80.045, "shear_modulus_gpa": 43.808, "failures": [], "structure_from_the_learned_potential": {"cubic_cell_side_angstrom": 10.734, "positions_angstrom": {"B": [[2.751, 1.971, 5.9], [3.008, 8.905, 7.735], [0.824, 9.107, 10.19], [5.401, 8.855, 1.348], [1.296, 2.855, 2.068], [1.104, 4.609, 6.483], [4.075, 8.989, 2.895], [8.017, 2.968, 3.617], [5.74, 4.012, 3.164], [2.973, 10.658, 4.496], [8.972, 1.966, 5.645], [3.613, 3.564, 7.684], [6.558, 4.899, 7.004], [3.792, 1.673, 8.993], [8.684, 0.662, 3.665], [4.833, 3.507, 5.537], [5.384, 4.576, 8.953], [9.59, 8.985, 6.297], [6.74, 7.736, 3.037], [9.201, 10.256, 10.536], [2.841, 8.972, 1.124], [7.588, 5.455, 3.761]], "N": [[2.935, 2.801, 8.762], [1.658, 1.448, 6.728], [8.879, 8.281, 7.343], [6.577, 6.505, 3.766], [3.032, 1.374, 4.6], [4.797, 3.415, 4.08], [4.174, 9.698, 1.288], [2.075, 6.554, 4.385], [5.541, 8.466, 2.681], [8.876, 0.861, 0.256], [8.898, 3.08, 4.746], [2.093, 3.522, 2.996], [8.563, 9.106, 10.025], [0.505, 4.554, 5.133], [6.917, 6.144, 6.461], [7.185, 4.135, 3.367], [2.803, 8.262, 2.391], [3.627, 3.097, 6.305], [4.097, 0.847, 10.13], [0.596, 3.799, 7.604], [6.714, 4.735, 8.45], [8.019, 1.71, 2.899], [0.603, 2.135, 1.255], [1.98, 9.028, 0.088]], "O": [[0.077, 8.244, 2.948], [7.014, 2.836, 0.64], [4.168, 9.099, 8.443], [5.972, 3.952, 6.16], [9.19, 2.146, 7.0], [3.941, 1.708, 2.035], [0.23, 8.268, 9.261], [5.078, 4.301, 10.241], [3.956, 9.978, 3.874], [6.128, 8.406, 0.302], [7.416, 5.271, 0.233], [2.059, 9.875, 7.823], [8.802, 0.74, 5.05], [4.419, 1.037, 7.882], [9.07, 3.854, 9.2], [4.368, 4.636, 8.033], [1.968, 9.991, 5.158], [6.665, 7.793, 8.606], [4.416, 6.401, 5.489], [9.221, 10.337, 3.01], [8.031, 8.131, 2.707], [8.969, 6.458, 9.27], [8.884, 5.686, 4.181], [5.278, 4.416, 1.948], [10.509, 9.956, 6.614], [10.642, 10.291, 10.527], [0.38, 1.737, 9.286], [9.128, 4.781, 6.739], [2.826, 7.872, 6.882], [6.217, 0.51, 1.184], [6.346, 8.379, 5.9], [9.276, 8.619, 5.027], [0.931, 5.875, 2.415], [2.174, 5.413, 6.737], [6.333, 10.319, 9.162]], "Si": [[7.555, 1.448, 1.232], [3.502, 2.491, 3.395], [1.385, 2.399, 8.173], [1.44, 5.051, 3.743], [4.767, 10.535, 8.893], [2.863, 6.626, 5.873], [9.645, 3.575, 7.712], [6.894, 8.92, 9.739], [1.479, 7.384, 2.981], [6.224, 4.234, 0.643], [7.278, 7.691, 7.102], [4.571, 0.616, 1.008], [8.06, 5.131, 9.468], [1.282, 10.511, 6.543], [9.538, 4.585, 5.172], [9.411, 7.991, 8.967], [10.585, 1.306, 0.045], [5.93, 6.875, 5.291], [9.358, 8.763, 3.422]]}}, "structure_relaxed_by_dft": {"cubic_cell_side_angstrom": 10.737, "positions_angstrom": {"B": [[2.749, 1.979, 5.898], [2.999, 8.913, 7.754], [0.835, 9.114, 10.188], [5.414, 8.867, 1.353], [1.301, 2.862, 2.068], [1.101, 4.606, 6.492], [4.079, 9.001, 2.883], [8.016, 2.963, 3.623], [5.746, 4.022, 3.169], [2.984, 10.662, 4.504], [8.966, 1.958, 5.647], [3.608, 3.584, 7.673], [6.572, 4.891, 7.001], [3.788, 1.684, 8.992], [8.67, 0.653, 3.667], [4.84, 3.503, 5.539], [5.396, 4.563, 8.95], [9.593, 8.993, 6.294], [6.746, 7.726, 3.031], [9.198, 10.254, 10.543], [2.836, 8.972, 1.113], [7.596, 5.455, 3.76]], "N": [[2.941, 2.815, 8.756], [1.654, 1.456, 6.732], [8.888, 8.283, 7.339], [6.581, 6.503, 3.771], [3.036, 1.376, 4.602], [4.803, 3.412, 4.078], [4.177, 9.705, 1.301], [2.063, 6.566, 4.409], [5.566, 8.476, 2.68], [8.872, 0.857, 0.263], [8.906, 3.07, 4.747], [2.098, 3.53, 3.002], [8.563, 9.103, 10.03], [0.503, 4.556, 5.141], [6.918, 6.141, 6.462], [7.189, 4.135, 3.376], [2.797, 8.264, 2.383], [3.619, 3.113, 6.295], [4.093, 0.85, 10.128], [0.592, 3.794, 7.607], [6.726, 4.727, 8.449], [8.011, 1.705, 2.903], [0.607, 2.119, 1.271], [2.002, 9.04, 0.062]], "O": [[0.083, 8.248, 2.952], [7.025, 2.854, 0.653], [4.171, 9.115, 8.443], [5.989, 3.938, 6.158], [9.176, 2.145, 7.008], [3.929, 1.711, 2.029], [0.228, 8.279, 9.254], [5.086, 4.288, 10.238], [3.96, 9.97, 3.883], [6.107, 8.41, 0.285], [7.414, 5.287, 0.226], [2.05, 9.886, 7.838], [8.767, 0.729, 5.058], [4.434, 1.047, 7.876], [9.077, 3.848, 9.213], [4.389, 4.64, 8.019], [1.978, 9.998, 5.177], [6.678, 7.796, 8.601], [4.412, 6.419, 5.503], [9.212, 10.33, 3.013], [8.049, 8.103, 2.695], [8.983, 6.453, 9.256], [8.9, 5.681, 4.175], [5.284, 4.443, 1.953], [10.508, 9.967, 6.609], [10.65, 10.29, 10.548], [0.388, 1.733, 9.3], [9.128, 4.778, 6.743], [2.801, 7.869, 6.916], [6.21, 0.522, 1.179], [6.352, 8.383, 5.894], [9.281, 8.613, 5.023], [0.939, 5.881, 2.424], [2.179, 5.406, 6.744], [6.345, 10.33, 9.16]], "Si": [[7.553, 1.455, 1.237], [3.506, 2.493, 3.397], [1.388, 2.405, 8.186], [1.442, 5.055, 3.757], [4.777, 10.551, 8.89], [2.859, 6.635, 5.896], [9.645, 3.57, 7.718], [6.894, 8.923, 9.74], [1.488, 7.391, 2.991], [6.226, 4.247, 0.647], [7.287, 7.69, 7.094], [4.563, 0.618, 1.003], [8.068, 5.132, 9.469], [1.277, 10.525, 6.552], [9.541, 4.579, 5.175], [9.414, 7.994, 8.967], [10.589, 1.297, 0.054], [5.93, 6.873, 5.293], [9.36, 8.753, 3.419]]}}, "notes_on_the_results": {"known_limit": "Over the 6 cells of amorphous B₅₂Si₄₈ oxynitride with 41% N, 17 of the 126 B atoms have only two neighbours. The learned potential's fast quench often leaves such atoms, so boron's coordination here, and the properties that depend on it, needn't be a real glass's."}, "run_times": ["melt and quench on the learned potential PET-MAD-S 1.6 (with VASP's single points, to correct its pressure), 6 runs (98 to 100 atoms): 7,030 to 7,674 s each on 4 vCPUs (AMD EPYC).", "r²SCAN+rVV10 relaxation in VASP, 6 runs (98 to 100 atoms): 192 to 455 s each on 16 vCPUs (AMD EPYC, Intel Xeon).", "r²SCAN response to a field in VASP, 4 runs (98 to 100 atoms): 442 to 980 s each on 16 vCPUs (AMD EPYC, Intel Xeon).", "r²SCAN+rVV10 force constants in VASP, 4 runs (98 to 100 atoms): 464 to 616 s each on 16 vCPUs (AMD EPYC).", "r²SCAN+rVV10 elastic constants in VASP, 6 runs (98 to 100 atoms): 476 to 1,216 s each on 16 vCPUs (AMD EPYC, Intel Xeon).", "HSE06 levels in VASP, 4 runs (98 to 100 atoms): 79 to 143 s each on 16 vCPUs (AMD EPYC, Intel Xeon).", "r²SCAN optical spectrum in VASP, 4 runs (98 to 100 atoms): 254 to 568 s each on 16 vCPUs (AMD EPYC, Intel Xeon)."]}